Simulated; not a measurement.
{"formula": "SrMg3Pt2", "space_group": "C2/m", "property": "orbital make-up of the electronic states", "method": {"name": "r²SCAN, with Löwdin's projections of the states", "program": "our DFT code", "known_error": "In our tests on 61 crystals, our DFT code and VASP agreed within 0.05 eV on a centre and 1 point on a share nine times in ten, but another choice of orbitals often changes a share by 10 to 60% of itself, and typically moves a centre by 0.1 eV, or by 0.3 for an early metal's d and 0.7 for a metal's p."}, "notes": ["Our DFT code projects the states on free atoms' orbitals, made orthogonal by Löwdin's method, and our own script averages over energy, so counts and shares are approximate.", "A shell's centre is the mean energy of the middle 80% of its filled states, over all its element's atoms, and its marks are the means around their 10% and 90% points. Its count includes its share of the bonds, so a formally empty shell has one too.", "Energies are from the Fermi level, and states are counted down to −12 eV. A shell may have gaps between its marks, so its centre is a mean and needn't be a level. Weight in a distant band can pull a mark far out, and the centre too.", "Densities of states are of both spins, and are converged to about 5%, except beside narrow peaks and in dips. Those at the Fermi level are averaged over about 0.1 eV, so beside a steep edge they take in its tail.", "The empty d shell of Sr is projected on for the shares, and not for the counts.", "The d shell of Sr is wide enough to take in part of the neighbours' states, so its weight at the Fermi level can be too high.", "These states are calculated without spin–orbit coupling, which would split Pt 5d."], "caution": "Some of these results are doubtful; see the notes after them.", "values": {"filled_shells": {"Pt 5d": {"electrons_per_atom": 9.6, "centre_eV": -3.08, "lower_mark_eV": -4.0, "upper_mark_eV": -2.4}}, "states_at_the_fermi_level_per_eV_per_atom": 0.38, "mean_states_per_eV_per_atom_in_ranges_from_the_fermi_level": {"−1.5 to 0 eV": 0.31, "−0.3 to 0 eV": 0.36, "0 to 0.3 eV": 0.36, "0 to 1.5 eV": 0.46}, "shares_at_the_fermi_level_percent": {"Sr 4d": 21, "Pt 5d": 12, "the rest": 67}, "states_at_the_fermi_level_per_eV_per_atom_of_its_element": {"Sr 4d": 0.47, "Pt 5d": 0.13}}, "structure": {"cell": {"a": 17.615, "b": 4.27, "c": 10.771, "beta": 105.88}, "sites": [["Sr", "2a", 0, 0, 0], ["Sr", "4i", 0.1565, 0, 0.7074], ["Mg", "2d", 0, 0.5, 0.5], ["Mg", "4i", 0.0475, 0, 0.3381], ["Mg", "4i", 0.2178, 0, 0.3993], ["Mg", "4i", 0.323, 0, 0.0306], ["Mg", "4i", 0.3727, 0, 0.7892], ["Pt", "4i", 0.1962, 0, 0.1373], ["Pt", "4i", 0.3635, 0, 0.5447], ["Pt", "4i", 0.4693, 0, 0.2207]], "relaxed_in": "r²SCAN", "starting_structure": "a calculated one from the Alexandria database"}, "ground_state": {"method": "r²SCAN", "program": "our DFT code", "energy_above_hull_meV_per_atom": 37, "magnetic_order": "none"}, "notes_on_the_results": {"notes": ["Within 1.5 eV of the Fermi level the density of states, per eV and atom and averaged over about 0.1 eV, is highest (0.52) at +1.10 eV. Within 1.5 eV of the Fermi level it is lowest (0.28) at −1.30 eV.", "The rest of the states lies in shells that aren't named, such as most elements' outer s, or in no orbital, as between the atoms. At the Fermi level it is so large that the named shells are a poor description. Most metals' empty p shells aren't projected on, so their neighbours' counts and shares take in part of that weight."]}, "run_times": {"this_property": ["Our DFT code, r²SCAN single point with density of states, 2 runs (18 atoms, 324 k-points, 1,792-point k-mesh for the density of states): 1.8 min each on 16 vCPUs (AMD EPYC).", "Of these, the runs added for the analysis of the shells (methods run: r²SCAN) used 28 vCPU-minutes.", "Of these, the runs added for the analysis of the Fermi level (methods run: r²SCAN) used 29 vCPU-minutes.", "A calculation may also rest on runs that weren't added for it."]}}